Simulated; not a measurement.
{"material": "amorphous La₂O₃", "defect": "interstitial Li", "method": "These results are calculated by density functional theory, in the hybrid HSE06 unless a key names another functional. The film is modelled by 6 periodic cells, with no surface, which were chosen from 9 for a low energy and a wide gap. First the learned potential PET-MAD-S 1.6 quenched them from the melt at about 400 K/ps, with springs to keep hot anions from pairing. r²SCAN then aged each by keeping whichever of over 100 local disturbances lowered it, and r²SCAN+rVV10 relaxed it to zero stress. Plain r²SCAN then relaxed its atoms once more. Each site is a random hollow of a cell. The film only relaxes about the defect, and isn't melted or annealed with it, so an impurity that was there during growth may be bonded otherwise. The search can move the defect by a bond or more, and to another place at each charge. Our plane-wave PAW DFT code relaxed each charge at fixed volume and spin, first in r²SCAN (500 eV) from distorted starts and from the neighbouring charges' structures, and then in HSE06 (450 eV) from the best of those, at Γ. Spin–orbit coupling and zero-point motion are left out. Charged cells have Kumagai and Oba's correction, and vertical levels that of Gake et al., both in our own code, with the film's dielectric constants from perturbation theory in r²SCAN, at Γ in one to three of its cells.", "known_error": "In our tests, mostly on vacancies, H and main-group guests in oxides and nitrides, a site's thermodynamic level in HSE06 moved by 0.05 eV in VASP at the same structures (root mean square), by 0.2 in a cell four times as large, and by 0.2 with 60% more starts, which moved a mean of six sites by 0.1. Most hardly moved, and a few by 1 eV or more. Those starts moved HSE06's vertical levels by 0.4 eV, and formation energies in both HSE06 and r²SCAN by 0.2, apart from two sites in Si₃N₄. Where we compared them, HSE06's gaps of such cells lay from about 1.5 eV under measured ones (SiO₂ and AlN) to about 1 over (Nb₂O₅), so whether a level near an edge is in a real film's gap isn't settled.", "check_against_measurements": "In HSE06, eleven vertical levels in amorphous oxides were 0.9 eV from measured absorption, photoemission and detrapping energies (root mean square), which misses our bar of 0.6, though an absorption also has the attraction that these leave out. The error in a change was 1.2 eV, against 2.1 for predicting none. HSE06's thermodynamic levels in two silicate glasses failed against redox potentials in melts: under 80% of pairs were in order, and changes were worse than predicting none. A melt compensates each charge and these cells don't, and the errors follow the defect's charge, by about 1 eV for each unit.", "definitions": "A level is the Fermi level at which two relaxed charges are equal in energy, whatever barrier lies between them. A vertical level keeps the atoms of its first charge, and has no attraction between electron and hole. Each method's edges are its own highest filled and lowest empty levels of the same cell with nothing added. They can be tail states, and they and the film's own traps can lie on the miscoordinated atoms that a fast quench leaves. U is the level at which a charge gains an electron less that at which it loses one. It is given only at sites where every carrier is on or beside the defect, and the spin on the Li changes in both steps with no bond between anions made or broken, so its mean needn't be the difference of the mean levels. A carrier counts as spread if under about half of it lies in a sphere of 15 atoms' volume. So small a cell can't hold a shallow, hydrogen-like state. A state with no unpaired electron is spin-restricted. Each method has its own state of each charge, which is the lowest that it found, except that one with a spread carrier has to be 0.7 eV lower to count, and one with a carrier trapped elsewhere 0.5 eV. Charges that weren't tried can be lower, as the film itself can trap further carriers. A bond is any contact within 0.45 Å of the covalent radii's sum that no third atom bridges at over 80°. Formation energies have the Fermi level at the method's own valence edge, and exchange atoms with bcc Li. They leave out what the glass itself gained, where undoing the defect shows a gain. If the Li held all the change, its formal valence would be the charge. An atom's spin or share is that in its Voronoi cell.", "charges_tried": ["+1", "0"], "site": "3 of 6", "place_angstrom": [11.07, 0.91, 1.45], "the_host_cells_atoms_by_number_of_bonds_in_r2scan": {"La": {"5": 4, "6": 26, "7": 11, "8": 1}, "O": {"3": 3, "4": 49, "5": 10, "6": 1}}, "structure_before_relaxing_made_from_the_r2scan_host": {"lattice_angstrom": [[12.016, 0.162, -0.108], [0.164, 12.496, -0.089], [-0.107, -0.09, 12.37]], "positions_angstrom": {"La1": [8.09, 1.04, 2.44], "La2": [10.42, 8.41, 5.29], "La3": [-0.1, 2.39, 2.33], "La4": [3.98, 11.62, 10.92], "La5": [6.99, 3.82, 8.95], "La6": [6.84, 1.63, 11.67], "La7": [10.46, 0.33, 5.22], "La8": [6.87, 6.96, 11.58], "La9": [8.24, 8.17, 2.29], "La10": [6.95, 2.65, 5.37], "La11": [9.88, 7.03, 9.17], "La12": [1.73, 8.96, 7.64], "La13": [0.61, 5.46, 6.5], "La14": [4.09, 5.59, 7.23], "La15": [5.44, 10.59, 2.0], "La16": [4.31, 4.54, 11.42], "La17": [10.5, 10.83, 1.85], "La18": [5.06, 8.24, 4.88], "La19": [2.74, 5.06, 3.24], "La20": [1.53, 2.1, 5.25], "La21": [10.28, 0.56, 11.14], "La22": [1.36, 2.12, 11.33], "La23": [0.82, 9.83, 11.17], "La24": [10.09, 4.97, 3.71], "La25": [1.81, 8.53, 3.94], "La26": [10.39, 3.1, 8.25], "La27": [7.29, 0.26, 8.06], "La28": [10.23, 10.38, 8.37], "La29": [7.69, 10.49, 11.68], "La30": [0.91, -0.04, 8.38], "La31": [6.61, 9.13, 8.41], "La32": [4.17, 1.62, 1.96], "La33": [3.94, 2.12, 8.11], "La34": [3.46, 7.8, 0.71], "La35": [1.84, 11.6, 1.88], "La36": [6.62, 4.45, 1.97], "La37": [7.77, 6.21, 6.21], "La38": [7.89, 10.69, 4.97], "La39": [4.38, 11.75, 5.57], "La40": [9.56, 4.2, 12.11], "La41": [11.58, 7.22, 1.03], "La42": [1.01, 6.06, 10.17], "O43": [9.82, 9.05, 0.65], "O44": [1.26, 7.61, 11.94], "O45": [11.86, 8.51, 9.18], "O46": [8.92, 2.59, 10.29], "O47": [5.72, 7.41, 7.06], "O48": [6.34, 10.86, 6.94], "O49": [0.58, 9.56, 2.28], "O50": [10.22, 6.06, 5.81], "O51": [6.15, 2.35, 3.12], "O52": [3.91, 8.79, 2.81], "O53": [0.32, 0.38, 3.64], "O54": [2.62, 3.73, 6.58], "O55": [11.26, 2.4, 12.38], "O56": [11.62, 11.53, 9.78], "O57": [3.37, 6.47, 4.98], "O58": [8.02, 0.51, 4.67], "O59": [4.53, 4.22, 9.1], "O60": [2.13, 6.62, 8.14], "O61": [2.72, 0.95, 9.76], "O62": [5.93, 1.59, 9.54], "O63": [8.09, 8.43, 10.17], "O64": [5.25, 2.86, 0.33], "O65": [6.81, 4.64, 11.18], "O66": [5.87, 10.48, 10.16], "O67": [5.72, 10.38, 4.26], "O68": [11.59, 5.16, 8.44], "O69": [8.32, 2.35, 7.31], "O70": [7.88, 10.73, 2.4], "O71": [11.08, 4.86, 1.6], "O72": [0.34, 4.13, 4.52], "O73": [11.8, 1.82, 9.55], "O74": [8.12, 6.11, 1.14], "O75": [1.67, 6.81, 2.33], "O76": [3.26, 9.58, 5.79], "O77": [7.74, 4.77, 4.2], "O78": [6.17, 4.46, 6.73], "O79": [0.59, 7.74, 5.82], "O80": [8.89, 12.37, 12.69], "O81": [10.71, 6.13, 11.22], "O82": [5.46, 1.21, 6.56], "O83": [3.86, 12.18, 3.16], "O84": [8.54, 5.4, 8.36], "O85": [1.99, 4.29, 11.29], "O86": [2.57, 0.61, 6.73], "O87": [9.27, 11.73, 6.82], "O88": [14.35, 10.63, 9.37], "O89": [2.57, 0.74, 0.43], "O90": [5.75, -0.14, 0.42], "O91": [3.02, 10.16, 12.54], "O92": [4.43, 5.47, 1.65], "O93": [7.6, 8.12, 4.58], "O94": [12.02, 11.83, 0.25], "O95": [8.65, 11.66, 9.81], "O96": [4.6, 6.82, 11.29], "O97": [10.21, 10.54, 4.2], "O98": [9.96, 2.22, 3.42], "O99": [6.44, 8.77, 0.72], "O100": [10.35, 7.37, 3.17], "O101": [0.09, 10.6, 7.09], "O102": [2.34, 2.74, 2.95], "O103": [8.15, 2.97, 0.99], "O104": [11.69, 1.76, 6.62], "O105": [8.92, 8.48, 7.31], "Li106": [11.07, 0.91, 1.45]}}, "gap_in_hse06_ev": 4.67, "gap_in_r2scan_ev": 3.67, "levels": [{"charges": "+1/0", "above_valence_edge_in_hse06_ev": 4.42, "below_conduction_edge_in_hse06_ev": 0.24, "above_valence_edge_in_r2scan_ev": 3.59}], "vertical_levels": [{"from_charge": "0", "to_charge": "+1", "above_valence_edge_in_hse06_ev": 2.85, "below_conduction_edge_in_hse06_ev": 1.81}], "states_in_hse06": [{"charge": "+1", "unpaired_electrons": 0, "lowest_of_the_charges_tried_at_fermi_levels": "below 4.42 eV", "formation_energy_in_r2scan_ev": -2.54, "correction_included_in_hse06_ev": 0.09, "bonds_of_the_added_Li": "O at 1.83, O at 1.89, O at 1.90, O at 2.20 Å", "other_minima": [{"uncorrected_energy_over_this_in_hse06_ev": 0.05, "unpaired_electrons": 0}], "unpaired_electrons_tried_in_either_method": [0], "starts": {"HSE06": 2, "r²SCAN": 10}, "largest_force_ev_per_angstrom": 0.038, "relaxed_positions_of_atoms_that_moved_over_0.15_angstrom": {"La1": [8.55, 1.32, 2.49], "La3": [0.19, 2.65, 2.38], "La4": [4.12, 11.44, 10.72], "La6": [6.74, 1.57, 11.76], "La7": [10.58, 0.08, 5.37], "La13": [0.58, 5.63, 6.54], "La19": [2.82, 5.2, 3.34], "La20": [1.53, 2.37, 5.52], "La21": [10.16, 0.56, 10.9], "La31": [6.74, 9.09, 8.31], "La32": [4.13, 1.71, 2.21], "La38": [7.84, 10.81, 4.84], "O53": [-0.36, 0.22, 2.92], "O54": [2.57, 3.81, 6.83], "O55": [11.16, 2.23, 12.54], "O58": [8.29, 0.6, 4.65], "O64": [5.12, 2.71, 0.36], "O66": [5.92, 10.34, 10.04], "O72": [0.46, 4.33, 4.56], "O80": [9.14, 12.41, 12.81], "O89": [2.04, 1.32, 1.05], "O90": [5.82, -0.37, 0.17], "O91": [3.0, 10.29, 12.45], "O94": [12.06, 11.73, 0.04], "O98": [10.15, 2.71, 3.37], "O101": [0.04, 10.81, 6.96], "O102": [2.57, 2.85, 3.44], "Li106": [11.13, 0.64, 1.01]}}, {"charge": "0", "unpaired_electrons": 1, "carriers": "on or beside the defect", "lowest_of_the_charges_tried_at_fermi_levels": "above 4.42 eV", "formation_energy_in_r2scan_ev": 1.05, "bonds_of_the_added_Li": "O at 1.90, O at 1.91, O at 1.99 Å", "atoms_with_most_spin": [{"atom": "Li106", "spin": 0.27}, {"atom": "La1", "spin": 0.18, "from_the_added_atom_angstrom": 3.1, "bonds": "O at 2.27, O at 2.43, O at 2.50, O at 2.52, O at 2.53, O at 2.75 Å"}, {"atom": "La17", "spin": 0.16, "from_the_added_atom_angstrom": 2.8, "bonds": "O at 2.27, O at 2.33, O at 2.36, O at 2.44, O at 2.68, O at 3.03 Å"}, {"atom": "La7", "spin": 0.1, "from_the_added_atom_angstrom": 4.1, "bonds": "O at 2.41, O at 2.45, O at 2.46, O at 2.50, O at 2.51, O at 2.65 Å"}], "other_minima": [{"uncorrected_energy_over_this_in_hse06_ev": -0.36, "unpaired_electrons": 1, "carriers": "some trapped elsewhere in the film"}], "unpaired_electrons_tried_in_either_method": [1], "starts": {"HSE06": 3, "r²SCAN": 11}, "largest_force_ev_per_angstrom": 0.022, "relaxed_positions_of_atoms_that_moved_over_0.15_angstrom": {"La1": [7.8, 0.75, 2.29], "La3": [-0.02, 2.58, 2.43], "La7": [10.41, 0.53, 5.02], "La17": [10.51, 10.58, 1.95], "La21": [10.11, 0.55, 10.77], "La28": [10.28, 10.38, 8.2], "O43": [9.71, 8.95, 0.6], "O49": [0.69, 9.65, 2.45], "O53": [0.43, 0.55, 3.67], "O55": [11.14, 2.15, 12.49], "O72": [0.51, 4.3, 4.49], "O80": [8.9, 12.4, 12.51], "O90": [5.81, -0.09, 0.6], "O94": [11.89, 11.73, 0.3], "O95": [8.63, 11.53, 9.65], "O98": [10.19, 2.62, 3.76], "Li106": [10.58, 0.65, 0.94]}}]}